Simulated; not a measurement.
{"formula": "MnAu2", "space_group": "I4/mmm", "property": "magnetic ground state among collinear orders", "method": {"name": "r²SCAN", "program": "dft", "known_error": "On metals of V to Ni other than oxides and halides in our tests, it told rightly whether a magnet has a net moment or is an antiferromagnet in 82 of 96, made strong magnets' net moments 14% too large on average, and gave moments to 13 of 22 that have no magnetic order."}, "notes": ["The moments are spins alone, and a site's is that within a sphere whose radius is about 0.4 of its atom's shortest bond.", "The values with spin–orbit coupling rest on a further run, with no atom moved and the spins started along c. All the others leave it out.", "Moments that are too large can reverse the polarisation's sign, as they do in iron.", "In our tests r²SCAN made most magnetic metals' net moments too large, a few by over half. A weak moment can be several times too large, and even a large one may not be real.", "r²SCAN's large moments on Mn made several metals' volumes over 5% too large in our tests."], "caution": "Some of these results are doubtful; see the notes after them.", "structure": {"cell": {"a": 3.387, "c": 8.754}, "sites": [["Mn", "2a", 0, 0, 0], ["Au", "4e", 0, 0, 0.3396]], "relaxed_in": "r²SCAN", "starting_structure": "a calculated one from the Materials Project"}, "values": {"magnetic_order": "ferromagnetic", "kind_of_order_is_decided_in_this_method": false, "net_moment_μB_per_formula_unit": 4.2, "magnetisation_T": 0.98, "site_moments_μB": {"Mn": 4.15, "Au": 0.03}, "spin_polarisation_at_fermi_level_percent": -14, "with_spin_orbit": {"sizes_of_spin_moments_μB": {"Mn": 4.13}, "net_spin_moment_μB_per_formula_unit": 4.17}, "without_it_on_the_same_k_points": {"sizes_of_spin_moments_μB": {"Mn": 4.15}, "net_spin_moment_μB_per_formula_unit": 4.19}, "list_of_orders": [{"order": "parallel spins", "energy_meV_per_magnetic_atom": 0}, {"order": "spins opposed in none of the Mn–Mn pairs at 3.40 Å and half at 4.97 Å", "energy_meV_per_magnetic_atom": 5.6}, {"order": "spins opposed in none of the Mn–Mn pairs at 3.40 Å and all at 4.97 Å", "energy_meV_per_magnetic_atom": 45}, {"order": "spins opposed in half of the Mn–Mn pairs at 3.40 Å and 1/4 at 4.97 Å", "energy_meV_per_magnetic_atom": 91}, {"order": "spins opposed in all of the Mn–Mn pairs at 3.40 Å and half at 4.97 Å", "energy_meV_per_magnetic_atom": 162}]}, "measured": ["The measured magnetic order is antiferromagnetic, helical, at 80 K, by neutron diffraction, on a polycrystal (Liu et al., arXiv:1711.03203, 2017).", "The measured ordered moment of its Mn atoms is 3.5 μB (quoted by Glasbrenner, arXiv:1508.07887, 2015).", "A real order can be non-collinear, or repeat over a longer distance than any of the few arrangements that are calculated.", "An ordered moment that is measured by neutrons includes the orbital part, and in an antiferromagnet is lowered by zero-point fluctuations of the spins, while a calculated one is the spin within a sphere.", "Measured: ordered moment 3 μB (CaC2 type, for Mn).", "Measured: ordered moment 3.04 μB (tetragonal, for Mn, 290 K).", "Measured: saturation moment per atom 1.16 μB (tetragonal, in a saturating field, field-induced ferromagnetic state, extrapolated to infinite field and 0 K, magnetization).", "Measured: saturation moment per atom 1.16 μB (in a saturating field, field-induced ferromagnetic state, above 20 kOe).", "Measured: saturation moment per atom 1.13 μB (tetragonal, in a saturating field, field-induced ferromagnetic state, fields up to 300 kOe, pulsed-field magnetization)."], "ground_state": {"method": "r²SCAN", "program": "dft", "energy_above_hull_meV_per_atom": 0}, "notes_on_the_results": {"notes": ["By their coarse meshes of k-points, the list's energies can be several meV off.", "The polarisation is averaged over about 0.1 eV, and is negative since it favours the minority spin.", "The magnetic order is undecided, since the lowest states are too close to rank with confidence. One of them has opposed spins and no net moment, and the values are for another.", "This is the lowest state found from six collinear starts. The list's distances and energies, per Mn, are from rougher runs with fewer k-points, on the structure relaxed from parallel spins. With the two compared states relaxed and with the full k-points, the best other state lies 2.4 meV per Mn higher. The best other state turns over less often than the simplest orders do, as with two layers up and two down. Against parallel spins, one of the simplest lies at +53 meV per Mn with the full k-points, and any that had only a rougher run may lie lower. The list leaves out further states, from +131 up."]}}